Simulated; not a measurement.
{"formula": "Nb6C5", "space_group": "C2/m", "property": "vacancy", "of": {"defect": "Nb vacancy", "site": ["Nb", "8j", 0.2405, 0.1766, 0.2466], "charge": 0}, "method": {"name": "r²SCAN supercell, relaxed in a fixed cell", "program": "dft", "known_error": "In 25 pure metals the vacancy's energy was 0.3 eV from the measured one on average and up to 1.1 eV off; no alloy or metallic compound was checked, and of magnetic compounds only two oxides, whose O vacancies were 0.3 and 0.9 eV too high."}, "notes": ["It is in a supercell of 66 atoms that repeats every 9.5 Å.", "In the compound the chemical potential of Nb is at most its element's, and wherever it is lower, the vacancy costs less by as much.", "An element's sites are numbered in the order in which the structure lists them."], "caution": "The crystal's structure or ground state is in some doubt; see the notes after the results.", "values": {"formation_energy_with_its_atom_put_in_its_element_eV": 4.04, "the_same_with_no_atom_moved_eV": 4.45, "element_as": "bcc Nb (space group Im-3m)", "change_of_net_moment_muB": 0.0}, "structure": {"cell": {"a": 5.491, "b": 9.49, "c": 5.48, "beta": 109.68}, "sites": [["Nb", "4i", 0.2356, 0, 0.7646], ["Nb", "8j", 0.2405, 0.1766, 0.2466], ["C", "2a", 0, 0, 0], ["C", "4g", 0, 0.333, 0], ["C", "4h", 0, 0.1648, 0.5]], "relaxed_in": "r²SCAN", "starting_structure": "a measured one from the Crystallography Open Database"}, "ground_state": {"method": "r²SCAN", "program": "dft", "energy_above_hull_meV_per_atom": 0, "magnetic_order": "none"}, "notes_on_the_results": {"notes": ["Of the sites that DFT relaxed, the cheapest is Nb2.", "Relaxing moves the nearest atoms: 5 C by 0.03 Å outwards on average.", "A learned potential (PET-OMat) gave DFT its first guesses, and found no other low minimum by pushing the atoms around this vacancy. Also relaxed: Nb1, 0.37 eV higher (its largest move is Nb's 0.07 Å).", "The remaining notes are on the crystal's structure and ground state.", "Learned potentials relaxed some other structures of this formula and put them higher, and DFT didn't calculate them, so one may still be lower."]}, "run_times": {"this_property": ["The learned potential PET-OMat, relaxations of a supercell with a vacancy (65 atoms, 2 defect positions): 30 s on 16 vCPUs (AMD EPYC).", "r²SCAN relaxation in a fixed cell, 3 runs (3×3×3 k-mesh): from 3.6 min (66 atoms, 4 steps) to 5.7 min (65 atoms, 5 steps) on 16 vCPUs (AMD EPYC), summing to 14 min.", "r²SCAN single point, 8 runs: from 14 s (11 atoms, 1,080 k-points) to 12 min (65 atoms, 180 k-points) on 16 vCPUs (AMD EPYC), summing to 28 min.", "r²SCAN single point (11 atoms, 162 k-points): 10 s on 4 vCPUs (AMD EPYC).", "Together these used 12 vCPU-hours.", "Its runs, timed or not, include those on the perfect crystal, but not any shared ones behind its element's energy."]}}